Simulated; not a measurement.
{"formula": "K3Cd2SbO6", "space_group": "C2/m", "property": "point defect", "of": {"defect": "Si on Sb's site"}, "method": {"name": "r²SCAN supercell at one k-point, searched from several starting structures in PBEsol, corrected for its size, and set against HSE06's band edges", "program": "VASP 6.6.1, with our DFT code for the band edges and the permittivity, and pydefect 0.10.1 for the correction", "known_error": "Twenty-four acceptors' levels were 0.26 eV from measured ones on average, and mostly too deep, and localised holes were up to 0.8 eV too deep; formation energies were 0.5 eV off for Schottky and Frenkel pairs, nearly all in halides, and a like calculation of neutral oxygen vacancies was 0.8 eV off."}, "notes": ["Charges from +3 to −1 were calculated, in a supercell of 60 atoms whose images lie 9.8 Å apart. There, at one mean-value k-point, away from Γ, VASP relaxed 17 defect structures with PBEsol, and then, with r²SCAN, the best at each charge that the defect held. A relaxation stops, often at its first step in the second functional, once it is predicted to gain under 4 meV more in the first or 8 meV in the second, and that gain is counted. One that runs out of steps may have up to 50 meV left. The size correction (after Kumagai and Oba) uses a static permittivity of 7.8 to 11.8 by axis.", "O₂ is taken as no richer than at 1000 K and 1 bar, and all else is at 0 K.", "Each charge's spin was chosen at a k-point that splits degenerate levels, and in PBEsol unless another came close there, so a higher one may be the true one. Only the nearest neighbours are listed, so longer bonds may be left out. HSE06 often makes so wide a gap too narrow, by a few tenths of an eV or, in the widest, by over 2 eV, so levels may lie further from one edge or both than is given, and one just inside the true gap may be missed. The edges' error also passes into the formation energies of charged states, and of those with a shallow or localised carrier.", "The remaining notes are on the crystal's structure and ground state.", "The gap of an oxide of Zn, Cd, In or tetravalent Sn in r²SCAN is often half the real one."], "caution": "Some of these results are doubtful; see the notes after them.", "values": {"host_band_gap_eV": 3.33, "stable_charges": [0, -1], "further_charges_may_be_stable": true, "transition_levels": [{"charges": "0/-1", "above_valence_band_eV": 1.67, "below_conduction_band_eV": 1.66, "kind": "hole localised at the defect"}], "formation_energy_with_fermi_level_at_valence_band_top_eV": {"0": 3.61, "-1": 5.28}, "formation_energy_with_fermi_level_in_mid_gap_eV": 3.61, "growth_for_these_energies": {"favours_the_defect": "most", "chemical_potentials_from_elements_at_0_K_eV": {"Si": -7.92, "Sb": -3.97}, "in_equilibrium_with": ["O₂ gas at 1000 K and 1 bar", "solid CdO from the Materials Project", "solid K₆Si₂O₇ from the Materials Project"]}, "unpaired_electrons": {"0": 1, "-1": 0}, "capture_of_a_carrier": {"charge_before": 0, "captures": "electron", "zero_phonon_line_eV": 1.66, "relaxation_energy_eV": 0.94, "mean_phonon_energy_meV": 59, "huang_rhys_factor": 15.9, "classical_barrier_to_nonradiative_capture_eV": 0.14, "emission_peak_if_radiative_eV": 0.72, "emission_width_at_300_K_eV": 0.62}}, "structure": {"cell": {"a": 5.797, "b": 10.029, "c": 6.353, "beta": 107.64}, "sites": [["K", "2a", 0, 0, 0], ["K", "4g", 0, 0.324, 0], ["Cd", "4h", 0, 0.1659, 0.5], ["Sb", "2d", 0, 0.5, 0.5], ["O", "4i", 0.2735, 0, 0.6895], ["O", "8j", 0.2084, 0.3542, 0.6859]], "relaxed_in": "r²SCAN", "starting_structure": "a calculated one from the Alexandria database"}, "ground_state": {"method": "r²SCAN", "program": "our DFT code", "energy_above_hull_meV_per_atom": 0, "magnetic_order": "none"}, "notes_on_the_results": {"notes": ["Aligned by the mean electrostatic potential, HSE06's valence-band top lies 0.76 eV below r²SCAN's, and its conduction-band bottom 0.24 eV above r²SCAN's, whose gap is 2.32 eV with the supercell's settings. These values leave out spin–orbit coupling, which hardly changes the ground state's gap. Unless it is said below, a deep level stays put while those edges move, so its depth changes by that edge's shift.", "At the level (0/−1) the hole is localised on a pair of O that were 2.61 Å apart. Its energy is taken from the orbital that it empties, in the distorted cell with that orbital filled, since r²SCAN would spread it out, and moves with the valence-band top from r²SCAN to HSE06.", "At a charge of −1, it has 6 O at 1.87 Å, where Sb had 6 O at 2.03 Å. At a charge of +1, with two unpaired electrons and 84% of the atoms' spin on six O, it has 6 O at 1.82 Å, where Sb had 6 O at 2.03 Å. At a charge of 0 the defect has the localised hole. It is shared by two O, which close from 2.61 to 2.36 Å and hold 40% and 38% of its orbital.", "At a charge of 0 the defect can capture an electron from the conduction-band bottom, which frees 1.66 eV. The atoms then move, by 2.5 amu^½ Å in mass-weighted distance, and give 0.94 eV to phonons, so the emission peaks at 0.72 eV. Of that relaxation, 0.35 eV is the correction for the cell's size, mostly for the ions' polarisation beyond it. The motion and its forces are only those within the cell. By the forces that set off that motion, the phonons' mean energy is 59 meV, and so the Huang–Rhys factor is 16. That makes the band 0.56 eV wide at half its height in the cold, and 0.62 eV at 300 K. The two states' parabolas cross 0.14 eV up, which is the classical barrier to capture without light. Any error in HSE06's gap passes into these energies. Stiff modes rule the phonons' mean energy, so the Huang–Rhys factor is a lower bound. In our tests in GaN, this method's emission peaks were 0.15 to 0.9 eV too low.", "At a charge of +1, but for the move of the valence-band top to HSE06's, holes are bound hardly more deeply than in the perfect crystal, if at all, and may lie on the host. So that charge isn't counted. By this method a hole also traps itself in the perfect crystal, by 0.38 eV, so no more than the rest of its depth binds it to the defect. Whether a charge more positive than 0 is stable isn't known, since that turns on an energy that this method can't give.", "These numbers aren't settled, and are only for information. With the Fermi level at the valence-band top, the formation energy came out at 4.31 eV at a charge of +3 and 2.70 eV at +1. Counted from the valence-band top, the runs put the level (+1/0) at 0.91 eV."]}, "run_times": {"this_property": ["Our DFT code, r²SCAN single point (12 atoms, 60 k-points): 20 s on 4 vCPUs (Intel Xeon Platinum 8259CL).", "Our DFT code, HSE06 single point with band energies (12 atoms, 63 k-points, bands at 4 k-points): 2.4 min on 16 vCPUs (Intel Xeon).", "Our DFT code, r²SCAN single point with band energies (12 atoms, 5×5×5 k-mesh, bands at 4 k-points): 20 s on 4 vCPUs (Intel Xeon).", "Our DFT code, r²SCAN DFPT Γ-point phonons, permittivity and Born charges with their ground state (12 atoms, 100 k-points, further k-points of its own for the field's response): 39 s on 16 vCPUs (Intel Xeon).", "pydefect, finite-size charge corrections, 24 runs: 1 to 4 s each on 4 vCPUs (AMD EPYC), summing to 49 s.", "Its runs, timed or not, include those on the perfect crystal, and any on an element, but not those behind its hull of competing phases."]}}